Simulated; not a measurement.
{"formula": "MgCrO3", "space_group": "Pnma", "property": "Bader charges", "method": {"name": "r²SCAN+U (U = 1 eV on Cr), with Bader's analysis of the density", "program": "our DFT code", "known_error": "In our tests on over 100 crystals, our DFT code's and VASP's mean charges of an element differed by 0.01 e in the median, and by about 0.3 e at most, in perchlorates, where our DFT code's match a calculation with all the electrons."}, "notes": ["Sites are numbered by element in the order of the structure's list, and are given only where an element's atoms differ by 0.05 e or more.", "A Bader charge is not an oxidation state: in a salt it's usually smaller, and in an alloy it also counts how the atoms share the space.", "Our own script averages the atoms' charges, and gives any maximum of the density on a bond between two like atoms of a non-metal or metalloid to those atoms.", "The remaining notes are on the crystal's structure and ground state.", "r²SCAN+U can choose the wrong magnetic order, or give one to a crystal that really has none."], "structure": {"cell": {"a": 5.127, "b": 7.286, "c": 4.963}, "sites": [["Mg", "4c", 0.0583, 0.25, 0.4915], ["Cr", "4a", 0, 0, 0], ["O", "4c", 0.4444, 0.25, 0.6218], ["O", "8d", 0.1906, 0.5637, 0.6789]], "relaxed_in": "r²SCAN+U (U = 1 eV on Cr)", "starting_structure": "a calculated one from the Materials Project"}, "values": {"mean_charges_e": {"Mg": 1.77, "Cr": 2.07, "O": -1.28}, "charges_of_unlike_sites_e": {"O1": -1.33, "O2": -1.26}, "mean_basin_volumes_Å3": {"Mg": 4.7, "Cr": 6.7, "O": 11.6}}, "ground_state": {"method": "r²SCAN+U", "program": "our DFT code", "energy_above_hull_meV_per_atom": 118, "magnetic_order": "ferromagnetic"}, "notes_on_the_results": {"notes": ["The remaining notes are on the crystal's structure and ground state.", "Another structure of this formula, one built by analogy with a form of MgMnO₃, in space group P-1, lies 49 meV per atom below the crystal.", "In our tests on oxides of tetravalent or pentavalent Cr, so narrow a gap in r²SCAN with a U was typically a quarter of HSE06's. So it may be several times too narrow, though the only one that we could set against measurement was too wide."]}, "run_times": {"this_property": ["Our DFT code, r²SCAN+U single point with Bader charges (20 atoms, 240 k-points, spin-polarised): 20 s on 16 vCPUs (AMD EPYC)."]}}